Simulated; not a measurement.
{"formula": "Mg2VO3(PO4)", "space_group": "Cm", "property": "large polarons", "method": {"name": "r²SCAN, by Fröhlich's model and Feynman's solution of it, from the band masses, the Born charges and the vibrations at Γ", "program": "dft", "known_error": "In our tests on six simple semiconductors and halides, the electrons' coupling lay within 20% of the value that follows from measurements in five (listed by Devreese, arXiv:cond-mat/0004497) and was half of it in CuCl (whose measured phonon we took from memory), and holes, edges of d or f bands and compounds of Pb, Bi or Po weren't tested."}, "notes": ["Masses are in electron masses, at the polar phonons' energy from each band edge, and α is the Fröhlich coupling. The model leaves out short-range forces, which can trap a carrier whatever its α.", "Here k is in the reciprocal vectors of the cell that is given.", "The remaining notes are on the crystal's structure and ground state.", "In our tests on thirteen oxides of pentavalent V, the gap in r²SCAN was from 13% narrower than the measured one to 30% wider, and more often wider."], "caution": "Some of these results are doubtful; see the notes after them.", "structure": {"cell": {"a": 6.391, "b": 8.445, "c": 4.736, "beta": 103.15}, "sites": [["Mg", "4b", 0, 0.1893, 0], ["V", "2a", 0.2606, 0, 0.5975], ["P", "2a", 0.7276, 0, 0.4051], ["O", "2a", 0.1166, 0, 0.2489], ["O", "2a", 0.5243, 0, 0.5332], ["O", "2a", 0.9124, 0, 0.6813], ["O", "4b", 0.227, 0.3504, 0.2229], ["O", "4b", 0.2613, 0.169, 0.7904]], "relaxed_in": "r²SCAN", "starting_structure": "a calculated one from the Open Quantum Materials Database"}, "values": {"electron_frohlich_coupling": 8.22, "electron_polaron_binding_meV": null, "electron_polaron_mass_m_e": null, "hole_frohlich_coupling": null, "hole_polaron_binding_meV": null, "hole_polaron_mass_m_e": null, "mean_longitudinal_polar_phonon_meV": 78}, "ground_state": {"method": "r²SCAN", "program": "dft", "energy_above_hull_meV_per_atom": 8, "magnetic_order": "none"}, "notes_on_the_results": {"notes": ["ε∞ is 3.29 and ε₀ is 9.89, and 1/ε∞ − 1/ε₀, as a mean over directions, is 0.200. The longitudinal polar modes that screen most lie between 41 and 142 meV. One mean stands for them only roughly.", "Electrons, at a point near k = (0.2, 0, −0.1): the conductivity mass is 8.8, and α uses ⟨√m⟩² = 8.9. Summed over the polar modes, α is 8.22, and with a mean phonon of 78 meV the length √(ħ/2mω) is 2.3 Å. The polaron is bound by 784 meV, and its mass is 340. The polaron's binding and mass count as no value, since so strongly coupled a carrier may well trap itself and hop, which a large polaron's model doesn't describe.", "Holes, at the zone-boundary point k = (0, 0, 0.5): the conductivity mass is 4.2, and α uses ⟨√m⟩² = 5.1. Summed over the polar modes, α is 6.26, and with a mean phonon of 78 meV the length √(ħ/2mω) is 3.1 Å. The polaron is bound by 553 meV, and its mass is 120. With the band's anisotropy, the coupling is taken to add to the polaron's mass as α = 7.88 would in a round band. By direction and band, the masses run from about 2.0 to 11 or more, so one mass stands for them only roughly. The polaron's binding and mass are unsure, since so strongly coupled a carrier may well trap itself and hop, which a large polaron's model doesn't describe. None of these numbers for the holes counts as a value, since in r²SCAN another valley at a point near k = (0, 0.04, 0), or a flat stretch of the band, lies within 0.05 eV of their edge, and the model leaves that out."]}, "run_times": {"this_property": ["r²SCAN DFPT Γ-point phonons, permittivity and Born charges with their ground state (11 atoms, 80 k-points, further k-points of its own for the field's response): 26 s on 16 vCPUs (AMD EPYC).", "r²SCAN single point with band energies (11 atoms, 80 k-points, bands at 197 k-points): 10 s on 16 vCPUs (AMD EPYC).", "r²SCAN single point with band energies, 5 runs (11 atoms, 80 k-points): from 10 s (bands at 1 k-point) to 20 s (bands at 105 k-points) on 4 vCPUs (AMD EPYC), summing to 65 s.", "Together these used 14 vCPU-minutes."]}}